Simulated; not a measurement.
{"formula": "AgCl", "space_group": "Fm-3m", "property": "the elastic constants, and the bulk, shear and Young's moduli", "method": {"name": "small strains, starting from the crystal as relaxed in revPBE", "program": "our DFT code", "run_in": "revPBE", "as_run": ["Our DFT code strained the relaxed crystal, in revPBE."], "in_general": "The cell is strained slightly along each independent direction, its atoms are relaxed, and the elastic constants are read from the stresses, in the ground state's own method and magnetic order. The moduli are Hill's means for a dense polycrystal at 0 K. They say how a perfect crystal gives at first, and nothing of when it yields or breaks. Our DFT code, VASP or ABINIT gives the forces and stresses, and our own scripts fit the constants to them. Outside our DFT code they also relax the atoms, and they correct VASP's stress for its cutoff."}, "notes": ["Our DFT code strained the relaxed crystal, in revPBE."], "structure": {"cell": {"a": 5.722}, "sites": [["Ag", "4a", 0, 0, 0], ["Cl", "4b", 0.5, 0.5, 0.5]], "relaxed_in": "revPBE", "starting_structure": "a measured one from the Crystallography Open Database"}, "values": {"bulk_modulus_in_GPa": 33, "shear_modulus_in_GPa": 5, "Young's_modulus_in_GPa": 14}, "notes_on_the_results": {"notes": ["Elastic constants in GPa (atoms relaxed under strains of about 1%): C₁₁ = 36.7, C₁₂ = 30.5, C₄₄ = 6.9.", "A polycrystal, by Hill's mean: bulk modulus 32.6 GPa, shear modulus 5.0 GPa, Young's modulus 14.3 GPa, Poisson's ratio 0.43."]}, "run_times": {"this_calculation": ["Our DFT code, revPBE relaxation in a fixed cell for the elastic constants, 2 runs (2 atoms, 7×7×7 k-mesh, 1 step): 3 to 5 s each on 4 vCPUs (Intel Xeon)."]}}